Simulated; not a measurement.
{"material": "amorphous Nb₀.₉Hf₀.₁O₂.₄₅ on 4H-SiC", "family": "amorphous insulators on GaN and silicon carbide", "design": {"channel": "4H-SiC", "host": "Nb", "guest": "Hf", "share": 0.1, "nitrogen": 0}, "what": "one cell of amorphous Nb₀.₉Hf₀.₁O₂.₄₅", "formula": "Hf3Nb26O71", "method": "Quenched from the melt with the learned potential PET-MAD, which also gave the vibrations, and relaxed with its cell in r²SCAN (our DFT code). The gap with vibrations is from one snapshot, so its difference from the gap at rest is noisy. A gap is at Γ. It passes over one filled level for every 20 anions, and up to as many empty ones that are spread over fewer than ten atoms. The number of empty levels that are passed over is 1 in r²SCAN, 0 in HSE06, and in dielectric-dependent PBE0 0 at rest and 1 in the snapshot. So those four gaps may not all end on the same level. With no empty level passed over in each, and the same filled ones, the gaps would be 3.45, 4.49, 5.11 and 4.89 eV. Our DFT code is version 0.2.0, and VASP is version 6.6.1, in our patched build r10. PET-MAD gives forces in two ways, as the gradient of its energy and by a quicker direct prediction, which needn't agree with it. This cell was quenched with the gradient, and the glasses in the method's own check against measurements with the direct forces. The optical permittivity is from r²SCAN in VASP.", "check_against_measurements": {"summary": "Barriers for holes were compared with 18 photoemission values from three groups, mostly of simple oxides on GaN. A change of insulator within one group's values was 0.63 eV off, against 1.03 eV for predicting no change, but among the metal oxides alone it was hardly better than predicting no change. Barriers for electrons failed the same check (1.6 eV off, no better than no change), and oxynitrides, the interface's own dipole and the other properties are unchecked.", "properties": {"barrier for holes": {"bar": "missed, with an error in a change of 0.63 eV, where 0.5 was allowed and predicting no change gives 1.03", "least_change_taken_as_resolved": "0.65 eV"}}, "failed": {"barrier for electrons": "an error in a change of 1.63 eV, against a bar of 0.50 and 1.60 for predicting no change"}}, "known_limit": "Against 12 measured cases on GaN and SiC, ten of this method's conduction edges were within about 0.8 eV, as often high as low. MgO's was about 3 eV too low, and that of an oxide of Al and Ti 1.5 eV too high. So a change in the barrier for electrons between insulators was no better than predicting none.", "caveats": ["By our own rule, a cell is partly crystallised if its cations' strongest Bragg peak is over half a perfect crystal's. Glassy ones have 0.15 to 0.4 of it, and some lie between.", "The hybrid's gaps of these glasses can miss those of real films by about 2 eV either way. Silica's is 9.9 eV against a measured 8.9 (Afanas'ev and Stesmans, 2000), and MgO's barriers on GaN are 2.3 eV for holes and 0.1 for electrons, against a measured 1.2 and 2.8 (Supardan and colleagues, 2019)."], "quench_ps": 13.8, "partly_crystallised": false, "density_g_cm3": 4.254, "optical_permittivity_zz": 4.281, "gap_ev": {"r2scan": 3.608, "hse06": 4.491, "dielectric_dependent_pbe0": 5.109, "dielectric_dependent_pbe0_with_vibrations": 5.098}, "cations": {"Hf": {"anions_around": 6.0, "median_bond_angstrom": 2.067}, "Nb": {"anions_around": 5.231, "median_bond_angstrom": 1.922}}, "largest_force_left_ev_angstrom": 0.06, "structure_from_learned_potential": {"lattice_angstrom": [[11.768, 0.0, 0.0], [0.0, 11.768, 0.0], [0.0, 0.0, 11.768]], "sites_fractional": [["O", 0.5114, 0.169, 0.7229], ["Nb", 0.1631, 0.5586, 0.5697], ["O", 0.7776, 0.4616, 0.3209], ["O", 0.783, 0.5111, 0.9157], ["Nb", 0.032, 0.3148, 0.3065], ["O", 0.1155, 0.7975, 0.2652], ["O", 0.3789, 0.4374, 0.3214], ["Nb", 0.8609, 0.1802, 0.117], ["O", 0.3506, 0.2128, 0.2866], ["O", 0.7873, 0.6917, 0.0423], ["Nb", 0.399, 0.3059, 0.9647], ["O", 0.3836, 0.1486, 0.9197], ["O", 0.9501, 0.9789, 0.8645], ["O", 0.7924, 0.0596, 0.047], ["O", 0.4132, 0.9604, 0.7038], ["Nb", 0.6396, 0.6703, 0.0925], ["Nb", 0.0682, 0.0572, 0.9366], ["Nb", 0.2386, 0.691, 0.2803], ["O", 0.7871, 0.8451, 0.8405], ["Nb", 0.3179, 0.3315, 0.4157], ["O", 0.1619, 0.2893, 0.389], ["O", 0.9093, 0.3151, 0.4083], ["O", 0.0971, 0.3607, 0.1513], ["Hf", 0.779, 0.0307, 0.8719], ["O", 0.9905, 0.3697, 0.8626], ["O", 0.3371, 0.9922, 0.1308], ["O", 0.2159, 0.5602, 0.1967], ["O", 0.5801, 0.7684, 0.2014], ["O", 0.1624, 0.4943, 0.746], ["O", 0.4697, 0.367, 0.8431], ["O", 0.7517, 0.3795, 0.7463], ["O", 0.511, 0.2849, 0.0779], ["Nb", 0.4255, 0.9256, 0.5418], ["O", 0.4135, 0.9836, 0.3825], ["O", 0.0099, 0.4807, 0.3123], ["O", 0.0161, 0.93, 0.4371], ["O", 0.5348, 0.4234, 0.6244], ["O", 0.8836, 0.6657, 0.7725], ["O", 0.8111, 0.1994, 0.8613], ["O", 0.5967, 0.5242, 0.1366], ["Nb", 0.7355, 0.3117, 0.3646], ["Nb", 0.1692, 0.6532, 0.8297], ["Hf", 0.4989, 0.4043, 0.1991], ["O", 0.8704, 0.8215, 0.6029], ["O", 0.2868, 0.7346, 0.8958], ["O", 0.6112, 0.0329, 0.877], ["O", 0.5843, 0.3288, 0.3229], ["O", 0.0554, 0.7545, 0.8442], ["Nb", 0.8967, 0.5315, 0.4138], ["Nb", 0.7579, 0.6614, 0.8725], ["O", 0.2676, 0.4402, 0.5296], ["O", 0.3612, 0.4327, 0.0857], ["O", 0.5622, 0.0237, 0.5437], ["O", 0.2853, 0.7657, 0.1257], ["O", 0.0114, 0.5337, 0.542], ["O", 0.8898, 0.6826, 0.3905], ["O", 0.7635, 0.2063, 0.251], ["Nb", 0.9258, 0.8247, 0.7486], ["Nb", 0.6795, 0.4828, 0.6563], ["O", 0.6616, 0.6133, 0.7426], ["O", 0.4119, 0.2553, 0.5196], ["O", 0.8918, 0.9035, 0.2657], ["Hf", 0.8482, 0.8516, 0.4285], ["O", 0.0611, 0.31, 0.6401], ["O", 0.2686, 0.8902, 0.531], ["O", 0.8216, 0.3214, 0.0523], ["O", 0.6863, 0.8081, 0.4082], ["Nb", 0.551, 0.7334, 0.3654], ["O", 0.9952, 0.1709, 0.0193], ["O", 0.1577, 0.1054, 0.5658], ["O", 0.1925, 0.6385, 0.4308], ["O", 0.7059, 0.2436, 0.5127], ["O", 0.0596, 0.9783, 0.1034], ["O", 0.4868, 0.788, 0.5203], ["Nb", 0.7042, 0.0882, 0.5615], ["O", 0.194, 0.6837, 0.6661], ["O", 0.5769, 0.5903, 0.3801], ["Nb", 0.3252, 0.0564, 0.2729], ["O", 0.4415, 0.9077, 0.9382], ["Nb", 0.1298, 0.3235, 0.7662], ["O", 0.291, 0.2915, 0.7225], ["O", 0.1199, 0.1632, 0.8331], ["O", 0.5958, 0.6899, 0.9454], ["O", 0.2354, 0.3419, 0.9491], ["O", 0.0563, 0.9107, 0.687], ["Nb", 0.125, 0.9634, 0.5538], ["Nb", 0.0435, 0.9387, 0.2527], ["Nb", 0.44, 0.2975, 0.6775], ["Nb", 0.4638, 0.0353, 0.8373], ["O", 0.1382, 0.5577, 0.9664], ["Nb", 0.1946, 0.4527, 0.0705], ["O", 0.7919, 0.0158, 0.4601], ["O", 0.9807, 0.1763, 0.237], ["O", 0.1997, 0.957, 0.936], ["O", 0.7675, 0.0475, 0.6981], ["O", 0.1769, 0.032, 0.3145], ["Nb", 0.3058, 0.8638, 0.0078], ["O", 0.7766, 0.5043, 0.5366], ["Nb", 0.8403, 0.3519, 0.8896], ["O", 0.3825, 0.7302, 0.3242]]}, "structure_after_r2scan": {"lattice_angstrom": [[12.281, -0.128, -0.089], [-0.128, 11.332, 0.213], [-0.089, 0.213, 11.47]], "sites_fractional": [["O", 0.5153, 0.1739, 0.7282], ["Nb", 0.1514, 0.5388, 0.5851], ["O", 0.7902, 0.4692, 0.2886], ["O", 0.7813, 0.4972, 0.9089], ["Nb", 0.035, 0.3152, 0.3111], ["O", 0.1297, 0.8051, 0.2907], ["O", 0.3938, 0.4487, 0.3321], ["Nb", 0.8722, 0.1698, 0.1246], ["O", 0.3582, 0.2318, 0.2796], ["O", 0.7692, 0.6702, 0.0453], ["Nb", 0.3791, 0.3003, 0.9529], ["O", 0.3762, 0.1355, 0.9092], ["O", 0.9388, 0.9718, 0.8655], ["O", 0.7994, 0.047, 0.0562], ["O", 0.4364, 0.9506, 0.7116], ["Nb", 0.6244, 0.6471, 0.0852], ["Nb", 0.0609, 0.0469, 0.9341], ["Nb", 0.2433, 0.6859, 0.293], ["O", 0.7812, 0.836, 0.8412], ["Nb", 0.3168, 0.3504, 0.4308], ["O", 0.1679, 0.3127, 0.3903], ["O", 0.9151, 0.3211, 0.4083], ["O", 0.0935, 0.3493, 0.1504], ["Hf", 0.7719, 0.0207, 0.88], ["O", 0.9955, 0.3716, 0.8422], ["O", 0.3243, 0.0064, 0.1274], ["O", 0.2198, 0.5502, 0.2047], ["O", 0.5732, 0.7461, 0.1976], ["O", 0.1836, 0.4999, 0.7633], ["O", 0.4588, 0.3791, 0.8421], ["O", 0.7605, 0.3746, 0.7327], ["O", 0.482, 0.2591, 0.0696], ["Nb", 0.4288, 0.9337, 0.5434], ["O", 0.4118, 0.9878, 0.3741], ["O", 0.0121, 0.4867, 0.2977], ["O", 0.0134, 0.9417, 0.442], ["O", 0.5394, 0.4149, 0.6179], ["O", 0.8852, 0.6635, 0.779], ["O", 0.8191, 0.1916, 0.8595], ["O", 0.5734, 0.4979, 0.1293], ["Nb", 0.7425, 0.3265, 0.3554], ["Nb", 0.1628, 0.6639, 0.8324], ["Hf", 0.478, 0.37, 0.2022], ["O", 0.8682, 0.8307, 0.6015], ["O", 0.2795, 0.7467, 0.8898], ["O", 0.6132, 0.0348, 0.9027], ["O", 0.5963, 0.3221, 0.3132], ["O", 0.0513, 0.7625, 0.8544], ["Nb", 0.905, 0.5374, 0.4009], ["Nb", 0.752, 0.655, 0.8684], ["O", 0.2921, 0.4497, 0.5519], ["O", 0.3486, 0.4203, 0.0817], ["O", 0.5582, 0.0378, 0.5327], ["O", 0.2694, 0.7666, 0.1273], ["O", 0.0053, 0.5423, 0.5344], ["O", 0.8876, 0.6944, 0.3823], ["O", 0.7784, 0.2095, 0.2527], ["Nb", 0.9246, 0.8258, 0.751], ["Nb", 0.6866, 0.4697, 0.6315], ["O", 0.6801, 0.6017, 0.7198], ["O", 0.3965, 0.2428, 0.5257], ["O", 0.9038, 0.9131, 0.2604], ["Hf", 0.8446, 0.8643, 0.4233], ["O", 0.1032, 0.3628, 0.6237], ["O", 0.2743, 0.9202, 0.5449], ["O", 0.8465, 0.3166, 0.051], ["O", 0.6862, 0.8167, 0.3997], ["Nb", 0.5546, 0.7327, 0.3711], ["O", 0.0, 0.1618, 0.0196], ["O", 0.1377, 0.1265, 0.5705], ["O", 0.1972, 0.6167, 0.4377], ["O", 0.7096, 0.2591, 0.516], ["O", 0.0738, 0.9707, 0.1036], ["O", 0.4855, 0.7925, 0.5197], ["Nb", 0.6983, 0.0964, 0.5592], ["O", 0.1575, 0.686, 0.6606], ["O", 0.5863, 0.5911, 0.4158], ["Nb", 0.3222, 0.0699, 0.2722], ["O", 0.4381, 0.9004, 0.9547], ["Nb", 0.1426, 0.3215, 0.7719], ["O", 0.2933, 0.2823, 0.7399], ["O", 0.104, 0.1608, 0.8189], ["O", 0.5952, 0.6726, 0.9273], ["O", 0.2192, 0.3357, 0.9446], ["O", 0.0538, 0.9163, 0.6874], ["Nb", 0.1255, 0.9766, 0.5555], ["Nb", 0.0523, 0.9449, 0.2616], ["Nb", 0.4382, 0.3003, 0.68], ["Nb", 0.4736, 0.0295, 0.8479], ["O", 0.1328, 0.5612, 0.9731], ["Nb", 0.1913, 0.4507, 0.0761], ["O", 0.7866, 0.0287, 0.4583], ["O", 0.9885, 0.1618, 0.2494], ["O", 0.1964, 0.9646, 0.9245], ["O", 0.7474, 0.0449, 0.7031], ["O", 0.1826, 0.0452, 0.3266], ["Nb", 0.297, 0.874, 0.0116], ["O", 0.7802, 0.4863, 0.505], ["Nb", 0.8533, 0.3482, 0.8808], ["O", 0.3842, 0.7228, 0.328]]}, "run_times": ["r²SCAN and HSE06 on the channel's crystal in our DFT code (8 atoms): 8 s on 16 vCPUs (Intel Xeon).", "melt and quench of the insulator on the channel with PET-MAD, 10 runs (273 atoms): 1,154 to 2,070 s each on 16 vCPUs (AMD EPYC).", "r²SCAN relaxation of the stack in our DFT code, 10 runs (369 atoms): 329 to 672 s each on 16 vCPUs (AMD EPYC, Intel Xeon).", "melt, quench and vibrations of the glass with PET-MAD, on its energy's gradient, 6 runs (100 atoms): 2,597 to 3,628 s each on 4 vCPUs (AMD EPYC, Intel Xeon).", "r²SCAN relaxation of the glass in our DFT code, 6 runs (100 atoms): 145 to 1,783 s each on 16 vCPUs (AMD EPYC, Intel Xeon).", "levels of the glass in our DFT code, once with HSE06 and twice with dielectric-dependent PBE0, 6 runs (100 atoms): 257 to 800 s each on 16 vCPUs (AMD EPYC, Intel Xeon)."]}